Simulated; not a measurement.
{"formula": "UScTc2", "space_group": "P4/mmm", "property": "magnetic ground state among collinear orders", "method": {"name": "r²SCAN", "program": "dft", "known_error": "On compounds of Ce, Yb and the actinides in our tests, it told rightly whether a magnet has a net moment or is an antiferromagnet in 29 of 41, and gave moments to 30 of 43 that have no magnetic order. Its competing phases and elements may have used any of our builds. Put on one zero, their energies agreed within 0.13 meV per atom in nine of ten, but about one magnetic run in fifty ended in another state."}, "notes": ["The moments are spins alone, and a site's is that within a sphere whose radius is about 0.4 of its atom's shortest bond.", "The values with spin–orbit coupling rest on a further run, with no atom moved and the spins started along c. All the others leave it out.", "The polarisation is averaged over about 0.1 eV.", "A partly filled 5f shell has several states in r²SCAN, and a calculation can end in one that is up to 0.1 eV per atom above the lowest, with another gap and another ranking of the magnetic orders. In our tests, r²SCAN's volumes for metals with moments on uranium ran from 4% too small to 7% too large.", "The moments on uranium are the spins alone, without the orbital moment, which opposes the spin and is usually as large or larger. The real moments on uranium, and their order, may be quite different, and in many such metals they vanish.", "DFT can miss strong correlation in the 5f bands of uranium, so the real states at the Fermi level may be quite different."], "caution": "Some of these results are doubtful; see the notes after them.", "values": {"magnetic_order": "ferromagnetic", "kind_of_order_is_decided_in_this_method": false, "net_moment_μB_per_formula_unit": 0.23, "magnetisation_T": 0.037, "site_moments_μB": {"U": 0.33, "Tc": -0.08}, "spin_polarisation_at_fermi_level_percent": 19, "with_spin_orbit": {"sizes_of_spin_moments_μB": {"U": 0.0}, "net_spin_moment_μB_per_formula_unit": 0.0}, "without_it_on_the_same_k_points": {"sizes_of_spin_moments_μB": {"U": 0.31}, "net_spin_moment_μB_per_formula_unit": 0.21}, "list_of_orders": [{"order": "no moments", "energy_meV_per_magnetic_atom": 0}, {"order": "parallel spins (0.5 μB on U)", "energy_meV_per_magnetic_atom": 0.4}]}, "structure": {"cell": {"a": 3.314, "c": 6.546}, "sites": [["U", "1a", 0, 0, 0], ["Sc", "1b", 0, 0, 0.5], ["Tc", "2h", 0.5, 0.5, 0.2229]], "relaxed_in": "r²SCAN", "starting_structure": "a calculated one from the Open Quantum Materials Database"}, "ground_state": {"method": "r²SCAN", "program": "dft", "energy_above_hull_meV_per_atom": 77}, "notes_on_the_results": {"notes": ["By their coarse meshes of k-points, the list's energies can be several meV off.", "The crystal lies 77 meV per atom above another structure of this formula, one from our own calculations in space group C2/m.", "The magnetic order is undecided, since the lowest states are too close to rank with confidence. The values are for one of them. DFT often gives a metal weak moments that the real one lacks, so this one's may not be real.", "This is the lowest state found from seven collinear starts. The list's distances and energies, per U, are from rougher runs with fewer k-points, on the structure relaxed from parallel spins. With the two compared states relaxed and with the full k-points, the best other state lies 0.5 meV per U higher.", "Its states at the Fermi level have no value with spin–orbit coupling, since the ground state and the further runs with it and without it don't all have the same net moment, which may or may not be the coupling's doing.", "The moments vanish in a run with spin–orbit coupling, so the magnetic order that is given may exist only without it."]}}